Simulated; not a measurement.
{"formula": "Ra2CeOsO6", "space_group": "Fm-3m", "property": "Mössbauer parameters", "of": {"nucleus": "189Os"}, "method": {"name": "r²SCAN", "program": "dft", "known_error": "In our tests its isomer shifts missed 5 measured ones by 0.18 mm/s on average, of a range of 5.3."}, "notes": ["The parameters are for atoms at rest. They are calculated with harder PAW data than usual. Velocities are for the γ ray of 36.2 keV. The coupling is eQVzz, for the ground level's tabulated quadrupole moment Q of +860 mb (Stone, IAEA, INDC(NDS)-0833, 2021).", "The hyperfine field rests on the calculated magnetic order, leaves out its orbital and dipolar parts, which can be as large, and isn't given as a value. It has hardly been tested at this nucleus, and may be several times off.", "The isomer shift is against a source of ¹⁸⁹Ir, from the density at the nucleus by a straight line that is fitted to the measured shifts of 5 sites. So few sites, none of them in an alloy, make the known error itself unsure, and three of them are complex ions, which we calculated in salts of our own choice. We haven't compared this nucleus's calculated couplings with measured ones.", "Spin–orbit coupling is left out, which can move the gradients at and beside Ce and Os. In our tests it moved some heavy elements' by next to nothing, and Bi's in Bi₂Se₃ by over half.", "The gradients are those of the magnetic state, whose order, uneven filling of the orbitals or slight distortion can give a site a gradient or an asymmetry that the structure's symmetry forbids.", "The gradient at Os depends on how its open d shell is filled, which spin–orbit coupling, left out here, can change. In our tests on four salts of Fe with nearly degenerate d orbitals, the splittings were mostly 1.6 to 3 times too large.", "A range runs over a site's atoms, which the magnetic state makes differ.", "The remaining notes are on the crystal's structure and ground state.", "Nearly all the compounds of Ra from which the hull is built are copies of like elements' compounds, so a missing competing phase is likelier than usual.", "r²SCAN leaves the 4f electron of trivalent Ce at the Fermi level, which can make an insulator a metal. A partly filled 4f shell has several states in r²SCAN, and a calculation can end in one that is up to 0.1 eV per atom above the lowest.", "Without a U, r²SCAN can turn an insulating oxide or halide with moments into a metal.", "The magnetic orders were compared without spin–orbit coupling, which is strong on Os, and can change which is lowest.", "r²SCAN can give a metal moments that are too large, or that the real one lacks, and can choose the wrong order."], "caution": "The crystal's structure or ground state is in some doubt; see the notes after the results.", "structure": {"cell": {"a": 8.542}, "sites": [["Ra", "8c", 0.25, 0.25, 0.25], ["Ce", "4a", 0, 0, 0], ["Os", "4b", 0.5, 0.5, 0.5], ["O", "24e", 0.2654, 0, 0]], "relaxed_in": "r²SCAN", "starting_structure": "a guess, made by putting other elements into another crystal's structure, with its cell estimated from like compounds, by learned potentials and a fit to DFT's volumes"}, "values": {"sites": {"Os": {"isomer_shift_mm_per_s": {"from": 0.52, "to": 0.63}, "contact_hyperfine_field_T": null}}}, "ground_state": {"method": "r²SCAN", "program": "dft", "energy_above_hull_meV_per_atom": 0, "magnetic_order": "ferrimagnetic"}, "notes_on_the_results": {"notes": ["At Os the calculation gives a contact hyperfine field of −80.8 to +74.0 T, counted as positive along the crystal's net spin moment.", "By Löwdin's projections, Os's d orbitals hold 5.90 electrons, and dxy + dx²−y² − (dxz + dyz)/2 − dz² is +0.44, with z along the axis of Vzz. These counts move charge from anions to cations, so they compare only between sites with like neighbours, and to about 0.03 electron. A positive imbalance makes Vzz more positive, but uneven p orbitals, which aren't counted, often outweigh it.", "The structure's symmetry would allow no gradient at Os, but the magnetic order, or a distortion too slight to be shown, breaks that symmetry.", "The remaining notes are on the crystal's structure and ground state.", "The Os ions lie on a symmetry axis and, by a rough count from the net moment, may have their d level partly filled. Uniform strains that split it led to no clearly lower state, but no run started from a Jahn–Teller distortion that alternates from ion to ion. So r²SCAN could have missed a gap that needs such a distortion, or an order of the orbitals or charges.", "In its magnetic order, a distortion strains the crystal by up to 0.3% and shifts atoms by up to 0.03 Å, which is averaged out in the structure that is given.", "Spin–orbit coupling takes the ground state's density of states at the Fermi level from 0.39 to 0.48 per eV per atom."]}, "run_times": {"this_property": ["r²SCAN single point with electric field gradients, 2 runs (20 atoms, spin-polarised, 800 eV cutoff): 3.1 min (256 k-points) and 4.5 min (640 k-points) on 16 vCPUs (Intel Xeon).", "r²SCAN single point (20 atoms, 256 k-points, spin-polarised): 2.5 min on 16 vCPUs (Intel Xeon).", "Together these used 2.7 vCPU-hours."]}}